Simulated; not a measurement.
{"formula": "RbKOs2O8", "space_group": "I-4m2", "property": "band gap", "method": {"name": "HSE06, without phonons or spin–orbit coupling", "program": "dft", "known_error": "In our one test on a magnet of a 4d or 5d metal HSE06's gap was about 2 eV wider than the measured one, and in 44 magnetic insulators of 3d metals it missed by 0.7 eV on average."}, "notes": ["The least direct gap is taken within one spin.", "Spin–orbit coupling, which is left out, may change this gap.", "An atomic sphere holds only a third to three quarters of a 4d or 5d ion's spin.", "Coordinates of k are in the reciprocal axes of the conventional cell.", "The remaining notes are on the crystal's structure and ground state.", "The magnetic orders were compared without spin–orbit coupling, which is strong on Os, and can change which is lowest.", "r²SCAN can choose the wrong magnetic order, or give one to a crystal that really has none."], "caution": "Some of these results are doubtful; see the notes after them.", "structure": {"cell": {"a": 8.16, "c": 7.317}, "sites": [["Rb", "2a", 0, 0, 0], ["K", "2c", 0, 0.5, 0.25], ["Os", "2b", 0, 0, 0.5], ["Os", "2d", 0, 0.5, 0.75], ["O", "8i", 0.18, 0, 0.628], ["O", "8i", 0.3317, 0, 0.1041]], "relaxed_in": "r²SCAN", "starting_structure": "a calculated one from the Alexandria database"}, "values": {"band_gap_eV": 1.57, "gap_type": "indirect, but nearly direct", "valence_top_at": "zone-boundary point k = (1, 0, 0)", "conduction_bottom_at": "zone-boundary point k = (0.5, 0.5, 0)", "least_direct_gap_eV": 1.59, "least_direct_gap_at": "zone-boundary point k = (1, 0, 0)", "band_gap_with_spin_orbit_eV": null, "sizes_of_the_largest_moments_within_atomic_spheres_μB": {"Os": 0.33}}, "ground_state": {"method": "r²SCAN", "program": "dft", "energy_above_hull_meV_per_atom": 43, "band_gap_eV": 0.24, "band_gap_with_spin_orbit_eV": 0.24, "magnetic_order": "ferromagnetic"}, "notes_on_the_results": {"notes": ["Both edges belong to the majority spin.", "HSE06 can hold up moments and open a false gap in a compound of a 4d or 5d metal that is really a metal, as many ruthenates and molybdates are.", "HSE06 with spin–orbit coupling isn't set up here for magnets. The change that the coupling makes in r²SCAN would leave a gap of 1.56 eV, but what it does to this partly filled shell there needn't hold in HSE06."]}, "run_times": {"this_property": ["HSE06 single point with band energies, 2 runs (12 atoms, 3×3×3 k-mesh, spin-polarised): 16 s (bands at 4 k-points) and 27 s (bands at 3 k-points) on 16 vCPUs (AMD EPYC)."]}}